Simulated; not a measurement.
{"formula": "InAlTe2", "space_group": "I4/mcm", "property": "spin–orbit splittings at the band edges", "method": {"name": "r²SCAN with spin–orbit coupling", "program": "dft", "known_error": "In our tests on 11 semiconductors with no atom heavier than tellurium, r²SCAN's split-off energies were typically 5% under the measured ones (in Carrier and Wei, arXiv:cond-mat/0403409), while its gaps are usually too narrow, and its spin splittings have had only one test against measurement (Sakano et al., arXiv:1205.3005)."}, "notes": ["The bands, and so the gap, were made self-consistent with spin–orbit coupling, with no atom moved.", "The crystal has an inversion, which with time reversal keeps every level twofold, so no band's spins are split.", "The ground state's gap with the coupling is from another run, whose band edges were sought in another way.", "Coordinates of k are in the reciprocal axes of the conventional cell."], "caution": "The crystal's structure or ground state is in some doubt; see the notes after the results.", "values": {"r²SCAN_gap_without_the_coupling_eV": 0.08, "r²SCAN_gap_with_the_coupling_eV": 0.06, "valence_top_at": "near k = (0, 0, 0.67)", "conduction_bottom_at": "zone-boundary point k = (1, 0, 0)", "valence_spin_splitting_meV": 0, "valence_spin_splitting_coefficient_α_eV_Å": 0, "conduction_spin_splitting_meV": 0, "conduction_spin_splitting_coefficient_α_eV_Å": 0}, "structure": {"cell": {"a": 8.495, "c": 6.717}, "sites": [["In", "4a", 0, 0, 0.25], ["Al", "4b", 0, 0.5, 0.25], ["Te", "8h", 0.1695, 0.6695, 0]], "relaxed_in": "r²SCAN+rVV10", "starting_structure": "a calculated one, made by putting other elements into a structure from the Materials Project or the Crystallography Open Database and relaxing it with the learned potential PET-OMat"}, "ground_state": {"method": "r²SCAN+rVV10", "program": "dft", "energy_above_hull_meV_per_atom": 0, "magnetic_order": "none"}, "notes_on_the_results": {"notes": ["Without the coupling, neither edge is a threefold level that lies clear of the other bands, so no split-off energy is given.", "The remaining notes are on the crystal's structure and ground state.", "In r²SCAN+rVV10, a gap as narrow as this crystal's is often half the real one, or less."]}, "run_times": {"this_property": ["r²SCAN single point, 3 runs (8 atoms): from 8 s (45 k-points) to 13 s (360 k-points) on 4 vCPUs (AMD EPYC), summing to 31 s.", "r²SCAN single point with band energies, 2 runs (8 atoms, 192 k-points): 11 s (bands at 14 k-points) and 19 s (bands at 95 k-points) on 4 vCPUs (AMD EPYC).", "r²SCAN+SOC single point with band energies (8 atoms, 5×5×5 k-mesh, with a search for the band edges over many further k-points): 8 s on 16 vCPUs (AMD EPYC).", "Together these used 6.2 vCPU-minutes."]}}